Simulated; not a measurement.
{"formula": "Mn3TiO8", "space_group": "P6_3mc", "property": "band gap and magnetic moments under pressure", "method": {"name": "r²SCAN+U (U = 1.7 eV on Mn and 1.4 eV on Ti), from cells of slightly less and more volume with the shape and atoms relaxed, at 0 K", "program": "dft", "known_error": "In our tests of r²SCAN on nine mostly stiff crystals without moments, the gap's dE/d ln V was on average 1.0 eV from the measured one and its dE/dP 7 meV per GPa, though a soft crystal's error per GPa can be many times that, and those tests say nothing of a magnet's slopes."}, "notes": ["The remaining notes are on the crystal's structure and ground state.", "In our tests on oxides, the gap in r²SCAN with a U missed measured ones by 0.5 eV on average, and was about as often too wide as too narrow.", "r²SCAN+U can choose the wrong magnetic order, or give one to a crystal that really has none."], "caution": "The crystal's structure or ground state is in some doubt; see the notes after the results.", "values": {"gap_slope_with_pressure_meV_per_GPa": 22.4, "gap_slope_with_log_volume_eV": -3.29, "least_direct_gap_slope_with_log_volume_eV": -3.95, "log_moment_slope_with_log_volume": 0.49, "hydrostatic_bulk_modulus_GPa": 147}, "structure": {"cell": {"a": 5.686, "c": 8.936}, "sites": [["Mn", "6c", 0.1681, 0.8319, 0], ["Ti", "2b", "1/3", "2/3", 0.2821], ["O", "2a", 0, 0, 0.1032], ["O", "2b", "1/3", "2/3", 0.8908], ["O", "6c", 0.1653, 0.8347, 0.3874], ["O", "6c", 0.4805, 0.5195, 0.1206]], "relaxed_in": "r²SCAN+U (U = 1.7 eV on Mn and 1.4 eV on Ti)", "starting_structure": "a calculated one from the Alexandria database"}, "ground_state": {"method": "r²SCAN+U", "program": "dft", "energy_above_hull_meV_per_atom": 49, "band_gap_eV": 2.17, "magnetic_order": "ferromagnetic"}, "notes_on_the_results": {"notes": ["With 2% less and more volume (steps of 0.02 in ln V), and the shape and atoms relaxed, in the same magnetic order, the pressure changes by +3.07 and −2.81 GPa, which is a bulk modulus of 147 GPa. Each 1% of volume changes a by 0.27% and c by 0.46%.", "The r²SCAN+U gap changes by +64 meV when squeezed and by −67 meV when stretched, so dE/d ln V is −3.29 eV and dE/dP is 22.4 meV per GPa.", "The least direct gap changes by +78 meV when squeezed and by −79 meV when stretched, so its dE/d ln V is −3.95 eV and its dE/dP is 26.8 meV per GPa.", "The integral of the spin density's size, which is 0.83 μB per atom, changes by −0.94% when squeezed and by +1.03% when stretched, so d ln m/d ln V is 0.49. The net moment doesn't change.", "The remaining notes are on the crystal's structure and ground state.", "Learned potentials relaxed some other structures of this formula and put them higher, and DFT didn't calculate them, so one may still be lower."]}, "run_times": {"this_property": ["r²SCAN+U relaxation in a fixed cell, 5 runs (24 atoms, 245 k-points, spin-polarised): from 36 s (2 steps) to 91 s (5 steps) on 16 vCPUs, summing to 4.5 min.", "r²SCAN+U single point with band energies, 3 runs (24 atoms, 245 k-points, bands at 33 k-points, spin-polarised): 27 to 28 s each on 16 vCPUs (AMD EPYC), summing to 82 s.", "Together these used 94 vCPU-minutes."]}}